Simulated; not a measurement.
{"film": "amorphous In–Ga oxide (In:Ga = 1:5)", "defect": "an oxygen vacancy", "method": "Plane-wave PAW DFT in VASP 6.6.1, with the potentials In_d, Ga_d_GW, Zn, O and H, at 450 eV, in a periodic amorphous cell of about 72 metal atoms, made self-consistent at the one k-point (¼, ¼, ¼). Each run begins with a rough one in PBEsol, which in a charged cell gives a BRMIX warning, as it starts from neutral atoms. Every run is a single point at a structure that r²SCAN relaxed in our DFT code, in a cell that a learned potential had quenched. A defect's structure is a minimum from a search about one site. It needn't be the lowest there, nor its charge the stable one. The cell has one defect for about 100 O, and a uniform background cancels any charge. Its O are matched to the perfect film's by the least movement, which also names any vacant site, and a distance from the defect is from the nearest of that site and its H. The O K edge is the absorption of X-rays by one O's 1s electron, in the dipole approximation, as the mean of three polarisations. The cell is made self-consistent, without spin, with a whole 1s electron or half of one taken from that O and from the cell, in the meta-GGA r²SCAN or LAK. With that density held, the empty levels are found at four special k-points. A line's energy is its level, plus the cost in total energy of the whole hole in the same functional, plus one constant for each method, which puts crystalline ZnO's highest peak at 537.6 eV, the median of seven published spectra, which span 1.1 eV. Lines are Gaussians, 1 eV wide at half height, and there are no vibrations or excitations of a second electron. Everything is for 528 to 548 eV. The edge is where the cross-section first reaches 0.25 Mb, the mean energy is weighted by it, and a peak is a maximum that stands out by 3% of the highest. An initial-state shift is the depth of r²SCAN's 1s level with no hole, less the mean in the perfect cell. For that, the levels of the half of the atoms that lie furthest from the defect are aligned with the perfect cell's. The O is the hydroxyl's, or at a vacancy the one within 4 Å whose level the vacancy changes most, up or down. It's compared with the O at the same site of the perfect film. A film's spectrum would be the mean over all its O. The initial-state shifts aren't corrected for the charged defect's periodic images or background. In, Ga and Zn count as bonded to O within 2.65, 2.35 and 2.5 Å, and to H within 2.45, 2.2 and 2.25, and H to O within 1.3.", "film's_making": "The film is modelled by 8 cubic, periodic and stoichiometric cells of 180 atoms, with no surface and no hydrogen of their own. A learned potential cooled each from a melt, at 10 K/ps from 1,900 to 700 K, at no pressure. r²SCAN relaxed the cells to zero pressure, though a cube keeps a shear stress of about 1 GPa, and aged them: it put a vacancy (neutral, and +2) or a proton at each O, or a hydride beside each metal atom, relaxed, undid that and relaxed again, and kept any form that was over 0.04 eV lower with no O–O or metal–metal bond. A wider search can still find lower ones. A sputtered or ALD film isn't made so, and its structure may differ.", "known_errors": "At three sites in r²SCAN with a whole hole, a 3×3×3 mesh in place of the four k-points changed the cross-section by 1% on average, and moved the edge and peaks by at most 0.1 eV, though a faint peak can come or go. No larger cell was tried, and no second code has repeated a spectrum.", "lab_check": "Six measured peaks of crystalline β-Ga₂O₃, In₂O₃ and Mg(OH)₂ were compared with our nearest ones. On the scale that we had fixed beforehand, from the highest peaks of ZnO and MgO, r²SCAN's with a whole hole were 1.0 eV off on average, or 30% of the peaks' spacing, which misses our bar of 15%. That matched different peaks of MgO, so after seeing the spectra we set the scale here on ZnO alone. On it the miss is 0.5 eV (15%) with a whole hole in either functional, which is no fresh test. Half a hole does as well on the oxides, but gives no separate first peak in the hydroxide. The heights weren't checked, and we found no measured spectrum of a film like these or of a defect.", "series": "O K edges: oxygen vacancies in amorphous In–Ga oxide (In:Ga = 1:5)", "cell": {"name": "cell 7, site 80", "atoms_with_no_defect": "In12 Ga60 O108", "side_Å": 12.94, "film's_density_g/cm³": 5.5}, "charge": "+2", "metals_about_the_vacant_site_in_the_perfect_film": "InGa2", "atoms_within_4_Å_of_the_defect_or_described_below,_by_their_numbers_in_this_cell,_xyz_in_Å": "the vacant site: 0.00 0.00 0.00; Ga 34: 1.26 0.37 1.76; O 144: 1.87 -1.15 1.04; O 127: 1.24 1.94 0.80; O 80: -0.38 0.22 -2.39; Ga 17: 1.10 -0.81 -2.02; O 112: -0.29 0.14 2.72; Ga 45: -0.06 2.78 -0.40; Ga 48: 0.67 -2.63 0.80; O 171: 1.13 -2.38 -1.11; In 3: -2.10 0.62 1.84; O 135: -1.56 2.33 0.87; O 133: 2.67 -0.04 -1.27; O 72: -1.18 -2.83 0.35; O 78: 1.35 2.50 -1.67; Ga 63: 2.75 1.75 -0.69; O 167: 0.06 -2.48 2.62; O 136: -1.10 2.90 -1.98; Ga 69: -2.17 0.11 -3.00; Ga 30: 3.45 -1.37 -0.05; O 109: -3.14 -1.09 1.90; O 150: -3.19 1.21 -1.91; Ga 23: -0.28 2.00 -3.43", "about_this_form": ["A wider search in r²SCAN has since found a lower form at this site and charge."], "O": "atom 112", "is": "the most changed O within 4 Å", "neighbours_(and_how_many_O_each_metal_has)": "Ga at 1.83 Å (4 O), Ga at 1.95 Å (5 O), In at 2.07 Å (4 O)", "from_the_defect_Å": 2.74, "in_the_perfect_film": "Ga at 1.88 Å (5 O), Ga at 1.91 Å (5 O), In at 2.14 Å (4 O)", "moved_from_there_Å": 0.13, "initial-state_shift_in_r²SCAN_eV": 0.48, "of_which_the_change_from_the_perfect_film_eV": 0.83, "absorption_in_the_perfect_film": {"cross-section_in_Mb_at_every_0.5_eV_from_528_eV": {"r²SCAN, whole hole": "0.00 0.00 0.00 0.00 0.00 0.00 0.03 0.09 0.19 0.30 0.50 0.69 0.73 0.93 1.28 1.37 1.13 0.88 0.77 0.76 0.68 0.61 0.56 0.49 0.43 0.44 0.46 0.46 0.43 0.39 0.36 0.34 0.33 0.37 0.41 0.43 0.42 0.37 0.35 0.36 0.38", "r²SCAN, half a hole": "0.00 0.00 0.00 0.00 0.00 0.02 0.06 0.14 0.21 0.28 0.40 0.49 0.59 0.78 1.09 1.35 1.33 1.13 1.10 1.09 0.92 0.84 0.78 0.64 0.56 0.59 0.61 0.58 0.53 0.48 0.43 0.39 0.40 0.45 0.50 0.51 0.46 0.41 0.40 0.42 0.45", "LAK, whole hole": "0.00 0.00 0.00 0.00 0.00 0.01 0.03 0.09 0.17 0.28 0.47 0.65 0.76 1.02 1.31 1.30 1.03 0.82 0.75 0.74 0.66 0.58 0.54 0.48 0.42 0.42 0.46 0.45 0.42 0.38 0.35 0.34 0.33 0.36 0.40 0.42 0.41 0.36 0.35 0.37 0.38"}, "peaks_in_eV_(and_Mb)": {"r²SCAN, whole hole": "535.3 (1.39), 545.5 (0.43)", "r²SCAN, half a hole": "535.7 (1.38), 540.9 (0.61), 545.3 (0.51)", "LAK, whole hole": "535.2 (1.36), 541.2 (0.46), 545.6 (0.42)"}, "edge_eV": {"r²SCAN, whole hole": 532.29, "r²SCAN, half a hole": 532.33, "LAK, whole hole": 532.39}, "mean_energy_eV": {"r²SCAN, whole hole": 538.64, "r²SCAN, half a hole": 538.98, "LAK, whole hole": 538.65}}, "absorption_with_the_defect": {"cross-section_in_Mb_at_every_0.5_eV_from_528_eV": {"r²SCAN, whole hole": "0.00 0.00 0.00 0.00 0.00 0.00 0.05 0.15 0.19 0.27 0.56 0.92 1.02 0.92 0.93 0.97 1.01 0.95 0.79 0.62 0.59 0.69 0.72 0.61 0.46 0.35 0.33 0.36 0.39 0.39 0.39 0.39 0.38 0.37 0.37 0.39 0.45 0.47 0.43 0.37 0.36", "r²SCAN, half a hole": "0.00 0.00 0.00 0.00 0.00 0.01 0.06 0.16 0.24 0.32 0.47 0.69 0.77 0.82 0.97 1.06 1.11 1.18 1.06 0.84 0.85 0.94 0.91 0.78 0.59 0.48 0.46 0.47 0.47 0.48 0.49 0.46 0.42 0.40 0.42 0.50 0.56 0.52 0.44 0.41 0.41", "LAK, whole hole": "0.00 0.00 0.00 0.00 0.00 0.01 0.08 0.18 0.18 0.26 0.57 0.88 0.93 0.89 0.95 0.98 0.99 0.92 0.77 0.60 0.56 0.66 0.68 0.57 0.43 0.34 0.32 0.35 0.39 0.39 0.39 0.40 0.39 0.36 0.36 0.39 0.45 0.46 0.41 0.36 0.35"}, "peaks_in_eV_(and_Mb)": {"r²SCAN, whole hole": "533.9 (1.02), 536.0 (1.01), 538.8 (0.73), 542.2 (0.40), 546.4 (0.47)", "r²SCAN, half a hole": "536.5 (1.18), 538.6 (0.94), 542.9 (0.49), 546.0 (0.56)", "LAK, whole hole": "533.8 (0.94), 535.8 (0.99), 538.8 (0.69), 543.5 (0.40), 546.3 (0.47)"}, "edge_eV": {"r²SCAN, whole hole": 532.45, "r²SCAN, half a hole": 532.08, "LAK, whole hole": 532.46}, "mean_energy_eV": {"r²SCAN, whole hole": 538.69, "r²SCAN, half a hole": 538.99, "LAK, whole hole": 538.67}}, "change_from_the_perfect_film_eV": {"edge": {"r²SCAN, whole hole": 0.16, "r²SCAN, half a hole": -0.25, "LAK, whole hole": 0.07}, "mean energy": {"r²SCAN, whole hole": 0.04, "r²SCAN, half a hole": 0.01, "LAK, whole hole": 0.02}}, "run_times": ["r²SCAN ground state, with core levels and field gradients, in VASP, 2 runs (179 to 180 atoms): 568 to 1,218 s each on 16 vCPUs (AMD EPYC, Intel Xeon).", "r²SCAN single point with a core hole, and its absorption at that density, in VASP, 2 runs (179 to 180 atoms): 2,381 to 2,399 s each on 16 vCPUs (AMD EPYC).", "r²SCAN single point with half a core hole, and its absorption at that density, in VASP, 2 runs (179 to 180 atoms): 2,243 to 2,629 s each on 16 vCPUs (AMD EPYC, Intel Xeon).", "LAK single point with a core hole, and its absorption at that density, in VASP, 2 runs (179 to 180 atoms): 2,275 to 2,921 s each on 16 vCPUs (AMD EPYC, Intel Xeon).", "LAK ground state, with core levels and field gradients, in VASP, 2 runs (179 to 180 atoms): 754 to 1,089 s each on 16 vCPUs (AMD EPYC, Intel Xeon)."]}